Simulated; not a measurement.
{"series": "Rh(cyclo[C(CH2)CHCHCHCH])*, on the clean faces of conductors", "what_changes": "the face", "about": "These values are gathered from the members' own records, and the series may have further members that aren't given here. A pair of members is compared in the methods that have both. The methods disagree on it if two put it in opposite orders, each by more than any stated margin, and it's otherwise too close to tell if one is within that margin. Signs are counted likewise. A percentage is null where the mean size is within the margin. Agreement between methods doesn't show that they're right.", "quantities": [{"quantity": "the energy of Rh(solid) + 6 CH4(g) → Rh(cyclo[C(CH2)CHCHCHCH])* + 9 H2(g), in eV", "methods_and_checks": ["Plane-wave PAW DFT. rev-vdW-DF2 made the structures and vibrations, from starts that learned potentials proposed, and r²SCAN+rVV10, optB88-vdW and RPBE are single points on those structures. optB88-vdW is close kin to rev-vdW-DF2, so their agreement shows little, and RPBE has no dispersion, so it binds large fragments too weakly. A star marks what is adsorbed. Each fragment is alone in its cell on a clean face, where a film that grows is crowded and rough. Energies are electronic, with no zero-point energy unless they say so. Against 9 binding energies of H, O and small molecules on Ru, Rh and Ir, derived from measurements, the mean absolute error was 0.33 eV (29% of the mean size) in rev-vdW-DF2, 0.49 (43%) in r²SCAN+rVV10, 0.33 (29%) in optB88-vdW and 0.29 (25%) in RPBE. In rev-vdW-DF2, all of them were too strong. RPBE's error is mostly that of NH₃ and two alkanes, which it binds too weakly or not at all. In rev-vdW-DF2, 7 differences between them of over 0.2 eV (0.61 on average) were 25% off, and 100% had the right sign. So rev-vdW-DF2 missed our pass mark (0.2 eV and 25%, with differences under 50% off and 85% right in sign). Trends between faces are barely tested. No measured case had a halogen, a precursor or a large ligand, or was on Mo or a compound. In all 26 whole reactions that were checked against tabulated enthalpies (of metal halides, carbonyls and RuO₄), all four methods put the way from the gaseous precursor to the film too far uphill, by a mean 1.6 to 1.9 eV a molecule (47% to 57% of the mean size). Their spread doesn't show this error, and how it's shared among the steps is unknown."], "members": [{"member": "Rh(100)", "note": "It has a ring that lies on the slab, and holds its Rh by only one carbon, so it's well on the way to splitting.", "rev-vdW-DF2": 4.66, "r²SCAN+rVV10": 5.14, "optB88-vdW": 4.71, "RPBE": 6.87}, {"member": "Rh(111)", "note": "It has a ring that lies on the slab, and holds its Rh by only one carbon, so it's well on the way to splitting.", "rev-vdW-DF2": 5.69, "r²SCAN+rVV10": 6.22, "optB88-vdW": 5.75, "RPBE": 7.86}, {"member": "Rh(211)", "note": "It has a ring that lies on the slab, and holds its Rh by only one carbon, so it's well on the way to splitting.", "rev-vdW-DF2": 4.37, "r²SCAN+rVV10": 4.87, "optB88-vdW": 4.45, "RPBE": 6.51}], "agreement": {"margin": 0.05, "all methods but RPBE": {"on_each_member's_sign": {"agree": 3, "disagree": 0}, "on_each_pair's_order": {"agree": 3, "disagree": 0}}, "all methods": {"on_each_member's_sign": {"agree": 3, "disagree": 0}, "on_each_pair's_order": {"agree": 3, "disagree": 0}}, "r²SCAN+rVV10 against rev-vdW-DF2": {"on_each_member's_sign": {"agree": 3, "disagree": 0}, "on_each_pair's_order": {"agree": 3, "disagree": 0}, "mean_difference": 0.503, "mean_absolute_difference_as_percent_of_the_mean_size": 10.3, "mean_absolute_difference_in_changes_between_members_as_percent_of_their_mean_size": 3.8}, "optB88-vdW against rev-vdW-DF2": {"on_each_member's_sign": {"agree": 3, "disagree": 0}, "on_each_pair's_order": {"agree": 3, "disagree": 0}, "mean_difference": 0.0633, "mean_absolute_difference_as_percent_of_the_mean_size": 1.3, "mean_absolute_difference_in_changes_between_members_as_percent_of_their_mean_size": 2.3}, "RPBE against rev-vdW-DF2": {"on_each_member's_sign": {"agree": 3, "disagree": 0}, "on_each_pair's_order": {"agree": 3, "disagree": 0}, "mean_difference": 2.17, "mean_absolute_difference_as_percent_of_the_mean_size": 44.3, "mean_absolute_difference_in_changes_between_members_as_percent_of_their_mean_size": 5.3}}}]}